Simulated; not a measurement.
{"formula": "Ca2HgAs2", "space_group": "Cmc2_1", "property": "effective masses", "method": {"name": "r²SCAN+rVV10 without spin–orbit coupling or phonons, as the bare bands' conductivity masses, averaged over each edge's carriers at 300 K", "program": "The DFT code and BoltzTraP2 26.3.1", "known_error": "In our tests against HSE06 with spin–orbit coupling, r²SCAN's mean masses were 8% off for the electrons of 12 semiconductors and 13% off for the holes of nine, which were mostly too light."}, "notes": ["A carrier's mass is the harmonic mean over directions.", "The distance to the next band is the least at one k-point, among the states within 0.1 eV of the edge.", "Spin–orbit coupling on its heavy atoms can change the masses markedly.", "The remaining notes are on the crystal's structure and ground state.", "Without spin–orbit coupling, a narrow gap in r²SCAN+rVV10 of a compound of Sb, Te, Hg or Tl can be too wide as well as too narrow."], "structure": {"cell": {"a": 4.297, "b": 16.412, "c": 7.06}, "sites": [["Ca", "4a", 0, 0.0303, 0], ["Ca", "4a", 0, 0.1993, 0.3468], ["Hg", "4a", 0, 0.4007, 0.1673], ["As", "4a", 0, 0.1813, 0.7824], ["As", "4a", 0, 0.4335, 0.7853]], "relaxed_in": "r²SCAN+rVV10", "starting_structure": "a calculated one, made by putting other elements into a structure from the Materials Project or the Crystallography Open Database and relaxing it with the learned potential PET-OMat"}, "values": {"electron_mass_mₑ": 0.15, "electron_masses_by_direction_mₑ": {"along b": 0.14, "along c": 0.15, "along a": 0.16}, "electron_density_of_states_mass_mₑ": 0.13, "effective_density_of_conduction_states_at_300_K_per_cm3": 1.2e+18, "conduction_bottom_at": "Γ", "distance_to_the_next_conduction_band_eV": 0.35, "hole_mass_mₑ": 0.31, "hole_masses_by_direction_mₑ": {"along a": 0.14, "along b": 0.61, "along c": 1.0}, "hole_density_of_states_mass_mₑ": 0.41, "effective_density_of_valence_states_at_300_K_per_cm3": 6.5e+18, "valence_top_at": "Γ", "distance_to_the_next_valence_band_eV": 0.1}, "ground_state": {"method": "r²SCAN+rVV10", "program": "dft", "energy_above_hull_meV_per_atom": 0, "magnetic_order": "none"}, "run_times": {"this_property": ["r²SCAN+rVV10 single point with band energies, 6 runs (10 atoms, 120 k-points): from 13 s (bands at 107 k-points) to 31 s (bands at 320 k-points) on 16 vCPUs, summing to 2.2 min.", "BoltzTraP2, band interpolation and Boltzmann transport (10 atoms, 5 bands, 429 irreducible k-points): 15 s on 4 vCPUs (AMD EPYC).", "Together these used 36 vCPU-minutes."]}}